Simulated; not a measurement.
{"formula": "CsI", "space_group": "Pm-3m", "property": "the elastic constants, and the bulk, shear and Young's moduli", "method": {"name": "small strains, starting from the crystal as relaxed in r²SCAN", "program": "our DFT code", "run_in": "r²SCAN", "as_run": ["Our DFT code strained the relaxed crystal, in r²SCAN."], "in_general": "The cell is strained slightly along each independent direction, its atoms are relaxed, and the elastic constants are read from the stresses, in the ground state's own method and magnetic order. The moduli are Hill's means for a dense polycrystal at 0 K. They say how a perfect crystal gives at first, and nothing of when it yields or breaks. Our DFT code, VASP or ABINIT gives the forces and stresses, and our own scripts fit the constants to them. Outside our DFT code they also relax the atoms, and they correct VASP's stress for its cutoff."}, "notes": ["Our DFT code strained the relaxed crystal, in r²SCAN."], "values": {"bulk_modulus_in_GPa": 12, "shear_modulus_in_GPa": 7, "Young's_modulus_in_GPa": 19}, "structure": {"cell": {"a": 4.611}, "sites": [["Cs", "1a", 0, 0, 0], ["I", "1b", 0.5, 0.5, 0.5]], "relaxed_in": "r²SCAN", "starting_structure": "a measured one from the Crystallography Open Database"}, "notes_on_the_results": {"notes": ["Elastic constants in GPa (atoms relaxed under strains of about 1%): C₁₁ = 24.2, C₁₂ = 6.2, C₄₄ = 6.6.", "A polycrystal, by Hill's mean: bulk modulus 12.2 GPa, shear modulus 7.4 GPa, Young's modulus 18.6 GPa, Poisson's ratio 0.25."]}, "run_times": {"this_calculation": ["Our DFT code, r²SCAN relaxation in a fixed cell for the elastic constants, 2 runs (2 atoms, 256 k-points, 1 step): 6 s each on 4 vCPUs (Intel Xeon)."]}}